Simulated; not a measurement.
{"formula": "Ba2SrAs4", "space_group": "Fdd2", "property": "band gap", "method": {"name": "HSE06, without phonons or spin–orbit coupling, but for the values that name the coupling", "program": "dft", "known_error": "In our tests on 150 semiconductors to which it gave 1 to 4 eV, HSE06 missed the measured gap by 0.3 eV on average, and was up to about 1 eV too narrow in ionic ones."}, "notes": ["HSE06's band edges were sought on its k-mesh, at points where the ground state's bands lie at or near their edges, and where its own levels pointed to a narrower gap. So a place that symmetry doesn't fix is usually taken from those bands, and is only rough.", "Coordinates of k are in the reciprocal axes of the conventional cell."], "values": {"band_gap_eV": 1.18, "gap_type": "indirect", "valence_top_at": "near k = (0, 0, 0.45)", "conduction_bottom_at": "Γ", "least_direct_gap_eV": 1.21, "least_direct_gap_at": "Γ", "band_gap_with_spin_orbit_eV": 1.15}, "structure": {"cell": {"a": 15.409, "b": 18.753, "c": 6.078}, "sites": [["Ba", "16b", -0.0008, 0.168, 0], ["Sr", "8a", 0, 0, 0.5172], ["As", "16b", 0.0819, 0, 0.0145], ["As", "16b", 0.0943, 0.3287, 0.9967]], "relaxed_in": "r²SCAN+rVV10", "starting_structure": "a calculated one, made by putting other elements into a structure from the Materials Project or the Crystallography Open Database and relaxing it with the learned potential PET-OMat"}, "ground_state": {"method": "r²SCAN+rVV10", "program": "dft", "energy_above_hull_meV_per_atom": 7, "band_gap_eV": 0.79, "magnetic_order": "none"}, "notes_on_the_results": {"notes": ["The gap with spin–orbit coupling is HSE06's, less the 0.03 eV that the coupling takes from the gap in r²SCAN on this structure."]}, "run_times": {"this_property": ["HSE06 single point with band energies (14 atoms, 45 k-points, bands at 6 k-points): 88 s on 16 vCPUs (AMD EPYC).", "r²SCAN single point, 2 runs (14 atoms): 17 s (24 k-points) and 42 s (96 k-points) on 4 vCPUs (AMD EPYC).", "r²SCAN single point with band energies (14 atoms, 48 k-points, bands at 88 k-points): 30 s on 16 vCPUs (AMD EPYC).", "r²SCAN single point with band energies (14 atoms, 48 k-points, bands at 4 k-points): 28 s on 4 vCPUs (AMD EPYC).", "r²SCAN+SOC single point with band energies (14 atoms, 45 k-points, with a search for the band edges over many further k-points): 2.2 min on 16 vCPUs (AMD EPYC).", "Together these used 73 vCPU-minutes.", "Of these, the runs added for a study of the band edges with spin–orbit coupling (methods run: r²SCAN, r²SCAN+SOC) used 50 vCPU-minutes.", "A calculation may also rest on runs that weren't added for it."]}}